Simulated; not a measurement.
{"formula": "C5H5Cl2CuNO", "space_group": "P2_1/c", "property": "band gap and magnetic moments under pressure", "method": {"name": "r²SCAN+rVV10, from cells of slightly less and more volume with the shape and atoms relaxed, at 0 K", "program": "dft", "known_error": "In our tests of r²SCAN on nine mostly stiff crystals without moments, the gap's dE/d ln V was on average 1.0 eV from the measured one and its dE/dP 7 meV per GPa, though a soft crystal's error per GPa can be many times that, and those tests say nothing of a magnet's slopes."}, "notes": ["Its molecules, chains or layers are only weakly bound to one another, so the modulus, and any slope per GPa, is rough.", "The remaining notes are on the crystal's structure and ground state.", "Without a U, the gap in r²SCAN+rVV10 of a compound with moments on an open d shell can be several times too narrow.", "r²SCAN+rVV10 can choose the wrong magnetic order, or give one to a crystal that really has none."], "values": {"gap_slope_with_pressure_meV_per_GPa": -96.0, "gap_slope_with_log_volume_eV": 1.21, "least_direct_gap_slope_with_log_volume_eV": 1.22, "log_moment_slope_with_log_volume": -0.35, "hydrostatic_bulk_modulus_GPa": 12.6}, "structure": {"cell": {"a": 5.843, "b": 13.492, "c": 9.562, "beta": 106.51}, "sites": [["N", "4e", 0.0755, 0.1808, 0.4633], ["H", "4e", 0.0836, 0.5899, 0.4818], ["H", "4e", 0.1534, 0.7339, 0.9245], ["H", "4e", 0.208, 0.0543, 0.8731], ["H", "4e", 0.2926, 0.13, 0.3427], ["H", "4e", 0.3989, 0.1979, 0.7843], ["Cu", "4e", 0.2758, 0.5211, 0.0907], ["C", "4e", 0.0085, 0.1484, 0.9788], ["C", "4e", 0.0348, 0.7554, 0.9879], ["C", "4e", 0.1675, 0.1296, 0.8979], ["C", "4e", 0.2232, 0.1958, 0.3805], ["C", "4e", 0.2751, 0.2087, 0.8485], ["O", "4e", 0.0323, 0.0873, 0.4967], ["Cl", "4e", 0.3701, 0.618, 0.2862], ["Cl", "4e", 0.3978, 0.5729, 0.8541]], "relaxed_in": "r²SCAN+rVV10", "starting_structure": "a measured one from the Crystallography Open Database"}, "ground_state": {"method": "r²SCAN+rVV10", "program": "dft", "energy_above_hull_meV_per_atom": 332, "band_gap_eV": 1.31, "magnetic_order": "antiferromagnetic"}, "notes_on_the_results": {"notes": ["With 2% less and more volume (steps of 0.02 in ln V), and the shape and atoms relaxed, in the same magnetic order, the pressure changes by +0.28 and −0.22 GPa, which is a bulk modulus of 12.6 GPa. Each 1% of volume changes a by 0.06%, b by 0.33% and c by 0.51%, and the angles too.", "The r²SCAN+rVV10 gap changes by −23 meV when squeezed and by +25 meV when stretched, so dE/d ln V is 1.21 eV and dE/dP is −96.0 meV per GPa.", "The gap stays direct, so the least direct gap has nearly the same slope.", "The integral of the spin density's size, which is 0.07 μB per atom, changes by +0.68% when squeezed and by −0.70% when stretched, so d ln m/d ln V is −0.35."]}, "run_times": {"this_property": ["r²SCAN+rVV10 relaxation in a fixed cell, 9 runs (120 atoms, 36 k-points, spin-polarised): from 1.7 min (1 step) to 6.5 min (8 steps) on 16 vCPUs, summing to 33 min.", "r²SCAN+rVV10 single point with band energies, 3 runs (120 atoms, 36 k-points, spin-polarised): from 2.0 min (bands at 20 k-points) to 3.0 min (bands at 31 k-points) on 16 vCPUs, summing to 7.7 min.", "Together these used 11 vCPU-hours."]}}